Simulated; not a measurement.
{"formula": "ZrPdPtZn", "space_group": "F-43m", "property": "Bader charges", "method": {"name": "r²SCAN, with Bader's analysis of the density", "program": "our DFT code", "known_error": "In our tests on over 100 crystals, our DFT code's and VASP's mean charges of an element differed by 0.01 e in the median, and by about 0.3 e at most, in perchlorates, where our DFT code's match a calculation with all the electrons."}, "notes": ["A Bader charge is not an oxidation state: in a salt it's usually smaller, and in an alloy it also counts how the atoms share the space.", "Our own script averages the atoms' charges, and gives any maximum of the density on a bond between two like atoms of a non-metal or metalloid to those atoms.", "Electrons between the atoms, as in an electride, count as an atom's unless the density has a maximum there.", "The values leave out spin–orbit coupling."], "values": {"mean_charges_e": {"Zr": 1.83, "Pd": -0.77, "Pt": -1.41, "Zn": 0.34}, "mean_basin_volumes_Å3": {"Zr": 12.4, "Pd": 18.4, "Pt": 22.2, "Zn": 12.5}}, "structure": {"cell": {"a": 6.401}, "sites": [["Zr", "4a", 0, 0, 0], ["Pd", "4c", 0.25, 0.25, 0.25], ["Pt", "4d", 0.75, 0.75, 0.75], ["Zn", "4b", 0.5, 0.5, 0.5]], "relaxed_in": "r²SCAN", "starting_structure": "a calculated one from the Alexandria database"}, "ground_state": {"method": "r²SCAN", "program": "our DFT code", "energy_above_hull_meV_per_atom": 83, "magnetic_order": "none"}, "run_times": {"this_property": ["Our DFT code, r²SCAN single point with Bader charges (4 atoms, 15×15×15 k-mesh): 24 s on 4 vCPUs (Intel Xeon)."]}}